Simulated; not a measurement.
{"formula": "K3Y2ScSe6", "space_group": "C2/m", "property": "orbital make-up of the electronic states", "method": {"name": "r²SCAN+rVV10, with Löwdin's projections of the states", "program": "our DFT code", "known_error": "In our tests on 61 crystals, our DFT code and VASP agreed within 0.05 eV on a centre and 1 point on a share nine times in ten, but another choice of orbitals often changes a share by 10 to 60% of itself, and typically moves a centre by 0.1 eV, or by 0.3 for an early metal's d and 0.7 for a metal's p."}, "notes": ["Our DFT code projects the states on free atoms' orbitals, made orthogonal by Löwdin's method, and our own script averages over energy, so counts and shares are approximate.", "A shell's centre is the mean energy of the middle 80% of its filled states, over all its element's atoms, and its marks are the means around their 10% and 90% points. Its count includes its share of the bonds, so a formally empty shell has one too.", "Energies are from the valence-band top, and states are counted down to −17 eV. A shell may have gaps between its marks, so its centre is a mean and needn't be a level. Weight in a distant band can pull a mark far out, and the centre too.", "The shares of the highest filled and the lowest empty state are means over any states that are degenerate with them. Those within 0.3 eV can differ, since a flatter band nearby can outweigh that state.", "The rest of the states lies in shells that aren't named, such as most elements' outer s, or in no orbital, as between the atoms. Most metals' empty p shells aren't projected on, so their neighbours' counts and shares take in part of that weight.", "The d shells of Y and Sc are wide enough to take in part of the neighbours' states, so their weight in the filled states can be too high.", "These states are calculated without spin–orbit coupling, which would split Se 4p.", "The remaining notes are on the crystal's structure and ground state.", "The gap in r²SCAN+rVV10 is typically 20 to 30% too narrow, by our tests."], "values": {"filled_shells": {"K 3p": {"electrons_per_atom": 6.0, "centre_eV": -13.28, "lower_mark_eV": -13.4, "upper_mark_eV": -13.0}, "Y 4d": {"electrons_per_atom": 1.8, "centre_eV": null, "lower_mark_eV": null, "upper_mark_eV": -1.2}, "Sc 3d": {"electrons_per_atom": 1.6, "centre_eV": null, "lower_mark_eV": null, "upper_mark_eV": -1.2}, "Se 4p": {"electrons_per_atom": 4.9, "centre_eV": -1.68, "lower_mark_eV": -2.8, "upper_mark_eV": -0.7}}, "shares_within_0.3_eV_of_the_valence_band_top_percent": {"Se 4p": 95, "Y 4d": 2, "Sc 3d": 1, "the rest": 2}, "shares_within_0.3_eV_of_the_conduction_band_bottom_percent": {"Sc 3d": 43, "Y 4d": 38, "Se 4p": 7, "the rest": 13}, "shares_of_the_highest_filled_state_percent": {"Se 4p": 99, "the rest": 1}, "shares_of_the_lowest_empty_state_percent": {"Y 4d": 41, "Sc 3d": 38, "Se 4p": 6, "the rest": 15}}, "structure": {"cell": {"a": 7.122, "b": 12.336, "c": 7.907, "beta": 107.5}, "sites": [["K", "2a", 0, 0, 0], ["K", "4g", 0, 0.3306, 0], ["Y", "4h", 0, 0.1664, 0.5], ["Sc", "2d", 0, 0.5, 0.5], ["Se", "4i", 0.2469, 0, 0.7049], ["Se", "8j", 0.2288, 0.3392, 0.7041]], "relaxed_in": "r²SCAN+rVV10", "starting_structure": "a calculated one from the Alexandria database"}, "ground_state": {"method": "r²SCAN+rVV10", "program": "our DFT code", "energy_above_hull_meV_per_atom": 7, "magnetic_order": "none"}, "notes_on_the_results": {"notes": ["Part of Y 4d lies far down, among the s bands, which pull its lower mark down to −10.8 eV, and can pull its centre too, which comes out at −2.78 eV, so neither is given as a value.", "Part of Sc 3d lies far down, among the s bands, which pull its lower mark down to −7.2 eV, and can pull its centre too, which comes out at −1.91 eV, so neither is given as a value.", "The highest energy at which K 3p holds most of the states is −13.15 eV, and the next band begins 0.75 eV above that."]}, "run_times": {"this_property": ["Our DFT code, r²SCAN+rVV10 single point with density of states (12 atoms, 100 k-points, 800-point k-mesh for the density of states): 80 s on 16 vCPUs (Intel Xeon)."]}}